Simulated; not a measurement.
{"formula": "Cr4GeTe8", "space_group": "F-43m", "property": "electric field gradients and quadrupole couplings", "method": {"name": "r²SCAN+rVV10", "program": "dft", "known_error": "In our tests on 74 crystals, none a known magnet or with a U, 83 quadrupole couplings lay typically 10% from the measured ones, but small ones can be far off, and in four salts with nearly degenerate d orbitals Fe's Mössbauer splittings were mostly 1.6 to 3 times too large."}, "notes": ["The gradients are for atoms at rest. Vzz is the tensor's principal value of largest size. A coupling is the size of eQVzz/h, for the isotope's tabulated quadrupole moment Q (Stone, IAEA, INDC(NDS)-0833, 2021). A site's number counts its element's sites in the structure's order.", "Spin–orbit coupling is left out, which can move the gradients at and beside Te. In our tests it moved some heavy elements' by next to nothing, and Bi's in Bi₂Se₃ by over half.", "The gradients are those of the magnetic state, whose order, uneven filling of the orbitals or slight distortion can give a site a gradient or an asymmetry that the structure's symmetry forbids. Where it makes a site's atoms differ, the largest is given. An NQR line leaves out the hyperfine field of that order, which would split it.", "The remaining notes are on the crystal's structure and ground state.", "r²SCAN+rVV10 can give a metal moments that are too large, or that the real one lacks, and can choose the wrong order."], "caution": "Some of these results are doubtful; see the notes after them.", "structure": {"cell": {"a": 11.289}, "sites": [["Cr", "16e", 0.3823, 0.3823, 0.3823], ["Ge", "4a", 0, 0, 0], ["Te", "16e", 0.1371, 0.1371, 0.1371], ["Te", "16e", 0.6199, 0.6199, 0.6199]], "relaxed_in": "r²SCAN+rVV10", "starting_structure": "a calculated one, made by putting other elements into a structure from the Materials Project or the Crystallography Open Database and relaxing it with the learned potential PET-OMat"}, "values": {"sites": {"Cr": {"Vzz_1e21_V_per_m2": -1.1, "asymmetry": 0.02, "Vzz_axis": "along ⟨111⟩", "isotope": "53Cr", "quadrupole_coupling_size_MHz": 4.0, "highest_NQR_line_MHz": 2.0}, "Ge": {"Vzz_1e21_V_per_m2": 0.0}, "Te1": {"Vzz_1e21_V_per_m2": 43.5, "asymmetry": 0.0}, "Te2": {"Vzz_1e21_V_per_m2": -6.13, "asymmetry": 0.02}}}, "ground_state": {"method": "r²SCAN+rVV10", "program": "dft", "energy_above_hull_meV_per_atom": 39, "magnetic_order": "ferromagnetic"}, "notes_on_the_results": {"notes": ["Among the atoms of Cr, Vzz lies along 4 different directions.", "By Löwdin's projections, Cr's d orbitals hold 4.88 electrons, and dxy + dx²−y² − (dxz + dyz)/2 − dz² is −0.05, with z along the axis of Vzz. These counts move charge from anions to cations, so they compare only between sites with like neighbours, and to about 0.03 electron. A positive imbalance makes Vzz more positive, but uneven p orbitals, which aren't counted, often outweigh it.", "At Te1 and Te2, a coarser mesh of k-points may change the gradient by up to a quarter, or by 0.04 × 10²¹ V/m² where it is small.", "The remaining notes are on the crystal's structure and ground state.", "The crystal's relaxation began in space group Imm2 with 13 atoms in the primitive cell, and ended within 0.03 Å of the higher symmetry of space group F-43m.", "Spin–orbit coupling takes the ground state's density of states at the Fermi level from 0.27 to 0.20 per eV per atom."]}, "run_times": {"this_property": ["r²SCAN+rVV10 single point with electric field gradients, 2 runs (13 atoms, spin-polarised): 85 s (300 k-points) and 2.2 min (8×8×8 k-mesh) on 16 vCPUs (AMD EPYC).", "r²SCAN+rVV10 single point (13 atoms, 384 k-points, spin-polarised): 1.9 min on 16 vCPUs (AMD EPYC).", "Together these used 89 vCPU-minutes."]}}